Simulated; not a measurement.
{"formula": "Ti5AuAl2", "space_group": "I4/mmm", "property": "magnetic ground state among collinear orders", "method": {"name": "r²SCAN", "program": "dft", "known_error": "On metals with no moment on V to Ni or in an f shell in our tests, it told rightly whether a magnet has a net moment or is an antiferromagnet in 4 of 7, gave moments to 7 of 18 that have no magnetic order, and made weak magnets' moments several times too large. Its competing phases and elements may have used any of our builds. Put on one zero, their energies agreed within 0.13 meV per atom in nine of ten, but about one magnetic run in fifty ended in another state."}, "notes": ["The moments are spins alone, and a site's is that within a sphere whose radius is about 0.4 of its atom's shortest bond.", "A label such as Ti1 counts that element's sites, in the structure's order.", "The values with spin–orbit coupling rest on a further run, with no atom moved and the spins started along c. All the others leave it out.", "r²SCAN can give a metal moments that are too large, or that the real one lacks, and can choose the wrong order."], "caution": "Some of these results are doubtful; see the notes after them.", "structure": {"cell": {"a": 4.004, "c": 16.534}, "sites": [["Ti", "2a", 0, 0, 0], ["Ti", "8g", 0, 0.5, 0.128], ["Au", "2b", 0, 0, 0.5], ["Al", "4e", 0, 0, 0.2497]], "relaxed_in": "r²SCAN", "starting_structure": "a calculated one from the Alexandria database"}, "values": {"magnetic_order": "antiferromagnetic", "kind_of_order_is_decided_in_this_method": false, "net_moment_μB_per_formula_unit": 0.0, "site_moments_μB": {"Ti1": [0.74, -0.74], "Ti2": [0.61, -0.61]}, "with_spin_orbit": {"sizes_of_spin_moments_μB": {"Ti": {"from": 0.61, "to": 0.73}}}, "without_it_on_the_same_k_points": {"sizes_of_spin_moments_μB": {"Ti": {"from": 0.61, "to": 0.74}}}, "list_of_orders": [{"order": "the ground state's order (spins opposed in none of the Ti2–Ti2 pairs at 2.84 Å, all of the Ti1–Ti2 pairs at 2.91 Å, all of the Ti2–Ti2 pairs at 3.99 Å, none at 4.01 Å and none at 4.22 Å)", "energy_meV_per_magnetic_atom": -2.4}, {"order": "spins opposed in none of the Ti2–Ti2 pairs at 2.84 Å, all of the Ti1–Ti2 pairs at 2.91 Å, none of the Ti2–Ti2 pairs at 3.99 Å, none at 4.01 Å and none at 4.22 Å", "energy_meV_per_magnetic_atom": 0}, {"order": "spins opposed in none of the Ti2–Ti2 pairs at 2.84 Å, half of the Ti1–Ti2 pairs at 2.91 Å, all of the Ti2–Ti2 pairs at 3.99 Å, none at 4.01 Å and all at 4.22 Å", "energy_meV_per_magnetic_atom": 3.6}]}, "ground_state": {"method": "r²SCAN", "program": "dft", "energy_above_hull_meV_per_atom": 65}, "notes_on_the_results": {"notes": ["By their coarse meshes of k-points, the list's energies can be several meV off.", "The magnetic order is undecided, since the lowest states are too close to rank with confidence. One of them has a net moment of 1.6 μB per formula unit, and the values are for another. Spins are parallel out to 2.83 Å, and opposed in all of the Ti1–Ti2 pairs at 2.91 Å and in none of the Ti1–Ti1 pairs at 4.00 Å. The spins form alternating (001) layers, 2.1 to 4.0 Å apart.", "This is the lowest state found from 14 collinear starts. The list's distances and energies, per Ti, are from rougher runs with fewer k-points, on the structure relaxed from parallel spins. With the two compared states relaxed and with the full k-points, this state lies 3.3 meV per Ti below the state that parallel spins led to. Some spins of a parallel start turned over by themselves, so there is no relaxed parallel state to compare with. The list leaves out further states, from +8.2 up."]}}